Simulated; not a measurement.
{"series": "surface segregation, as the cover changes (dopant: N; crystal: Si; face: (001)-2×1; strain: strained by +3.0% in its plane)", "what_changes": "the cover", "about": "These values are gathered from the members' own records, and the series may have further members that aren't given here. A pair of members is compared in the methods that have both. The methods disagree on it if two put it in opposite orders, each by more than any stated margin, and it's otherwise too close to tell if one is within that margin. Signs are counted likewise. A percentage is null where the mean size is within the margin. Agreement between methods doesn't show that they're right.", "quantities": [{"quantity": "the segregation energy from a deep layer to the lowest site in the outermost layer of the atoms that it replaces, with any cover left in place, in eV", "methods_and_checks": ["Plane-wave PAW DFT on slabs in the DFT code, with no zero-point terms. The structures were relaxed with r²SCAN+rVV10, and any other method is a single point on those. This sort of step missed our check against measurements. Against 6 measured segregation enthalpies on Si(001) and Ge(001), r²SCAN+rVV10 was off by 0.29 eV on average (53% of their mean size), and too low in 4. On the same structures the error was 0.30 eV (53%) in HSE06-D3(BJ), 0.26 eV (47%) in rev-vdW-DF2, 0.28 eV (51%) in RPBE. Of 9 differences over 0.3 eV between those cases, r²SCAN+rVV10 had the right sign in 8, and was off by 0.39 eV (72%) on average. The references are all one laboratory's, from growth that may not have reached equilibrium, and no compound was checked. RPBE has no dispersion term, so can put a state that dispersion binds, as it does a large adsorbed molecule, far too high. The methods' agreement is therefore also counted without it. "], "members": [{"member": "H", "note": "Its own record lists a doubt.", "r²SCAN+rVV10": -1.32, "HSE06-D3(BJ)": -1.43, "rev-vdW-DF2": -1.15, "RPBE": -1.24}, {"member": "none", "note": "Its own record lists a doubt. In one of its states a bare dimer is flat, and the methods disagree on what that costs.", "r²SCAN+rVV10": -2.46, "HSE06-D3(BJ)": -2.31, "rev-vdW-DF2": -2.29, "RPBE": -2.31}], "agreement": {"margin": 0.03, "all methods but RPBE": {"on_each_member's_sign": {"agree": 2, "disagree": 0}, "on_each_pair's_order": {"agree": 1, "disagree": 0}}, "all methods": {"on_each_member's_sign": {"agree": 2, "disagree": 0}, "on_each_pair's_order": {"agree": 1, "disagree": 0}}, "HSE06-D3(BJ) against r²SCAN+rVV10": {"on_each_member's_sign": {"agree": 2, "disagree": 0}, "on_each_pair's_order": {"agree": 1, "disagree": 0}, "mean_difference": 0.02, "mean_absolute_difference_as_percent_of_the_mean_size": 6.9, "mean_absolute_difference_in_changes_between_members_as_percent_of_their_mean_size": 22.8}, "rev-vdW-DF2 against r²SCAN+rVV10": {"on_each_member's_sign": {"agree": 2, "disagree": 0}, "on_each_pair's_order": {"agree": 1, "disagree": 0}, "mean_difference": 0.17, "mean_absolute_difference_as_percent_of_the_mean_size": 9.0, "mean_absolute_difference_in_changes_between_members_as_percent_of_their_mean_size": 0.0}, "RPBE against r²SCAN+rVV10": {"on_each_member's_sign": {"agree": 2, "disagree": 0}, "on_each_pair's_order": {"agree": 1, "disagree": 0}, "mean_difference": 0.115, "mean_absolute_difference_as_percent_of_the_mean_size": 6.1, "mean_absolute_difference_in_changes_between_members_as_percent_of_their_mean_size": 6.1}}}, {"quantity": "the segregation energy from a deep layer to the lowest site in the second outermost layer of the atoms that it replaces, with any cover left in place, in eV", "methods_and_checks": ["Plane-wave PAW DFT on slabs in the DFT code, with no zero-point terms. The structures were relaxed with r²SCAN+rVV10, and any other method is a single point on those. This sort of step missed our check against measurements. Against 6 measured segregation enthalpies on Si(001) and Ge(001), r²SCAN+rVV10 was off by 0.29 eV on average (53% of their mean size), and too low in 4. On the same structures the error was 0.30 eV (53%) in HSE06-D3(BJ), 0.26 eV (47%) in rev-vdW-DF2, 0.28 eV (51%) in RPBE. Of 9 differences over 0.3 eV between those cases, r²SCAN+rVV10 had the right sign in 8, and was off by 0.39 eV (72%) on average. The references are all one laboratory's, from growth that may not have reached equilibrium, and no compound was checked. RPBE has no dispersion term, so can put a state that dispersion binds, as it does a large adsorbed molecule, far too high. The methods' agreement is therefore also counted without it. "], "members": [{"member": "H", "note": "Its own record lists a doubt.", "r²SCAN+rVV10": -1.1, "HSE06-D3(BJ)": -1.16, "rev-vdW-DF2": -0.98, "RPBE": -1.0}, {"member": "none", "note": "Its own record lists a doubt. In one of its states a bare dimer is flat, and the methods disagree on what that costs.", "r²SCAN+rVV10": -1.19, "HSE06-D3(BJ)": -1.24, "rev-vdW-DF2": -1.24, "RPBE": -1.33}], "agreement": {"margin": 0.03, "all methods but RPBE": {"on_each_member's_sign": {"agree": 2, "disagree": 0}, "on_each_pair's_order": {"agree": 1, "disagree": 0}}, "all methods": {"on_each_member's_sign": {"agree": 2, "disagree": 0}, "on_each_pair's_order": {"agree": 1, "disagree": 0}}, "HSE06-D3(BJ) against r²SCAN+rVV10": {"on_each_member's_sign": {"agree": 2, "disagree": 0}, "on_each_pair's_order": {"agree": 1, "disagree": 0}, "mean_difference": -0.055, "mean_absolute_difference_as_percent_of_the_mean_size": 4.8, "mean_absolute_difference_in_changes_between_members_as_percent_of_their_mean_size": 11.1}, "rev-vdW-DF2 against r²SCAN+rVV10": {"on_each_member's_sign": {"agree": 2, "disagree": 0}, "on_each_pair's_order": {"agree": 1, "disagree": 0}, "mean_difference": 0.035, "mean_absolute_difference_as_percent_of_the_mean_size": 7.4, "mean_absolute_difference_in_changes_between_members_as_percent_of_their_mean_size": 188.9}, "RPBE against r²SCAN+rVV10": {"on_each_member's_sign": {"agree": 2, "disagree": 0}, "on_each_pair's_order": {"agree": 1, "disagree": 0}, "mean_difference": -0.02, "mean_absolute_difference_as_percent_of_the_mean_size": 10.5, "mean_absolute_difference_in_changes_between_members_as_percent_of_their_mean_size": 266.7}}}]}